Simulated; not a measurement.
{"film": "amorphous In–Ga–Zn oxide (In:Ga:Zn = 2:1:1)", "defect": "two H in an oxygen vacancy", "method": "Plane-wave PAW DFT in VASP 6.6.1, with the potentials In_d, Ga_d_GW, Zn, O and H, at 450 eV, in a periodic amorphous cell of about 72 metal atoms, made self-consistent at the one k-point (¼, ¼, ¼). Each run begins with a rough one in PBEsol, which in a charged cell gives a BRMIX warning, as it starts from neutral atoms. Every run is a single point at a structure that r²SCAN relaxed in our DFT code, in a cell that a learned potential had quenched. A defect's structure is a minimum from a search about one site. It needn't be the lowest there, nor its charge the stable one. The cell has one defect for about 100 O, and a uniform background cancels any charge. Its O are matched to the perfect film's by the least movement, which also names any vacant site, and a distance from the defect is from the nearest of that site and its H. r²SCAN and LAK are meta-GGAs, and HSE06 is a screened hybrid. A quadrupole coupling, as NMR sees it, is C_Q = eQV_zz/h, where V_zz is the largest principal value in size of the electric field gradient at the nucleus, with the atoms at rest and no spin. η is that tensor's asymmetry, from 0 to 1, and near 1 the sign of C_Q means little. Q is 2.85783 for ²H, −25.58 for ¹⁷O, 772 for ¹¹⁵In, 107 for ⁷¹Ga and 122 for ⁶⁷Zn, in mb (Pyykkö, Mol. Phys. 116, 1328, 2018), the last good to 8%. The cores are frozen, so their polarisation is left out. The atoms described are any H, any hydroxyl's O, the nearest metal to any H on metal and, where electrons are trapped, the nearby metal or pair of metals whose spheres gain most s electrons in r²SCAN. Beside an H, those must also match the metals that hold the electrons in our DFT code. If that leaves no O or no metal, the most changed one is added, which is that within 4 Å whose 1s level the defect moves most, up or down. In, Ga and Zn count as bonded to O within 2.65, 2.35 and 2.5 Å, and to H within 2.45, 2.2 and 2.25, and H to O within 1.3.", "film's_making": "The film is modelled by 8 cubic, periodic and stoichiometric cells of 171 atoms, with no surface and no hydrogen of their own. A learned potential cooled each from a melt, at 10 K/ps from 1,900 to 700 K, at no pressure. r²SCAN relaxed the cells to zero pressure, though a cube keeps a shear stress of about 1 GPa, and aged them: it put a vacancy (neutral, and +2) or a proton at each O, or a hydride beside each metal atom, relaxed, undid that and relaxed again, and kept any form that was over 0.04 eV lower with no O–O or metal–metal bond. A wider search can still find lower ones. A sputtered or ALD film isn't made so, and its structure may differ.", "known_errors": "Against PySCF's r²SCAN with all electrons in 11 small molecules, the gradients at In, Ga and Zn were on average 10 to 12% too small with the usual potentials, and 2 to 4% with semicore ones, which free the next s and p shells. With either they were about 4% too small at O, and 3% too large at H. In four cells of amorphous InGaZnO₄, semicore potentials raised In's by 10%, Ga's by 9% and Zn's by 4%. No value here is corrected for that. In five defects' cells with the usual potentials, a cutoff of 600 eV or four k-points moved an element's in r²SCAN by under 1% on average. No larger cell was tried, and no second code has repeated a film.", "lab_check": "Against seven measured couplings of Zn, Ga and O in crystalline oxides and hydroxides, r²SCAN's median miss was 20%, which misses our bar of 15%, LAK's 20% and HSE06's 18%. r²SCAN's were 20 to 26% too small at three Ga, 43% at the one Zn, and up to 17% too large at three O. With semicore potentials, which we tried afterwards, its median miss was 18%. We found none at In or H, or in a film.", "series": "Quadrupole couplings: pairs of H in oxygen vacancies in amorphous In–Ga–Zn oxide (In:Ga:Zn = 2:1:1)", "cell": {"name": "cell 8, site 147", "atoms_with_no_defect": "In36 Ga18 Zn18 O99", "side_Å": 12.94, "film's_density_g/cm³": 6.1}, "charge": "+2", "hydrogen_is": "one H on metal and a hydroxyl", "metals_about_the_vacant_site_in_the_perfect_film": "InGa2Zn", "atoms_within_4_Å_of_the_defect_or_described_below,_by_their_numbers_in_this_cell,_xyz_in_Å": "the vacant site: 0.09 -0.11 0.09; H 170: 0.00 0.00 0.00; H 171: 1.24 -1.50 -1.18; O 168: 1.20 -2.09 -1.96; Ga 45: 1.12 0.39 1.34; Zn 65: -1.68 -0.25 1.05; In 14: 0.60 1.48 -1.32; O 121: 2.52 -0.33 0.26; O 90: -0.56 0.73 2.29; O 91: 1.50 -2.99 0.93; O 74: 1.39 2.19 0.57; Ga 47: -0.23 -3.01 0.44; In 4: 2.90 -3.56 -1.44; In 32: 2.03 -0.73 -3.62; O 101: -1.26 -2.43 -0.94; O 158: 3.68 -1.68 -2.33; In 34: -0.73 -2.43 -2.93; O 155: -0.68 0.55 -2.66; O 105: 2.44 0.93 -2.33; O 122: -1.54 -2.14 1.57; O 106: -3.01 0.34 -0.23; In 18: 4.05 0.05 -1.16; O 118: -1.39 2.89 -0.26; O 110: 1.86 -0.46 2.82; In 28: 3.26 -1.78 1.58; O 127: 0.50 -1.72 -4.63; O 164: 4.16 -3.07 0.18; In 1: -2.73 0.17 -2.49; O 85: 1.52 -5.18 -1.64; In 7: 0.02 3.75 1.09", "nuclei": [{"nucleus": "²H of atom 170", "is": "an H on metal", "neighbours_(and_how_many_O_each_metal_has)": "Ga at 1.79 Å (4 O), Zn at 1.99 Å (3 O), In at 2.07 Å (4 O); nearest O at 2.47 and 2.56 Å; H at 2.28 Å", "C_Q_MHz": {"r²SCAN": -0.027, "LAK": -0.028, "HSE06": -0.029}, "η": {"r²SCAN": 0.29, "LAK": 0.27, "HSE06": 0.28}}, {"nucleus": "²H of atom 171", "is": "a hydroxyl's H", "neighbours_(and_how_many_O_each_metal_has)": "nearest O at 0.973 and 2.26 Å; its O has In at 2.18 Å (5 O), In at 2.30 Å (6 O), In at 2.31 Å (5 O); H at 2.28 Å", "C_Q_MHz": {"r²SCAN": 0.275, "LAK": 0.275, "HSE06": 0.276}, "η": {"r²SCAN": 0.02, "LAK": 0.03, "HSE06": 0.02}}, {"nucleus": "¹⁷O of atom 168", "is": "a hydroxyl's O", "neighbours_(and_how_many_O_each_metal_has)": "In at 2.18 Å (5 O), In at 2.30 Å (6 O), In at 2.31 Å (5 O); H at 0.973 Å", "from_the_defect_Å": 0.97, "in_the_perfect_film": "Ga at 1.98 Å (5 O), In at 2.11 Å (5 O), In at 2.20 Å (6 O), In at 2.32 Å (6 O)", "moved_from_there_Å": 0.28, "in_the_perfect_film_in_r²SCAN": {"C_Q_MHz": 2.0, "η": 0.78}, "C_Q_MHz": {"r²SCAN": -6.48, "LAK": -6.82, "HSE06": -6.41}, "η": {"r²SCAN": 0.45, "LAK": 0.43, "HSE06": 0.46}}, {"nucleus": "⁷¹Ga of atom 45", "is": "the nearest metal to an H on metal", "neighbours": "O at 1.86, 1.91, 1.96 and 1.97 Å; H at 1.79 Å; nearest metal Zn at 2.88 Å", "from_the_defect_Å": 1.7, "in_the_perfect_film": "O at 1.82, 1.86, 1.90, 1.93 and 2.31 Å; nearest metal In at 2.97 Å", "moved_from_there_Å": 0.19, "in_the_perfect_film_in_r²SCAN": {"C_Q_MHz": -21.6, "η": 0.45}, "C_Q_MHz": {"r²SCAN": 28.1, "LAK": 28.2, "HSE06": 29.1}, "η": {"r²SCAN": 0.06, "LAK": 0.06, "HSE06": 0.06}}], "other_atoms_within_4_Å": {"columns": "the atom (and its neighbours), its distance from the defect in Å, C_Q in MHz in the perfect film in r²SCAN, the same here in r²SCAN, LAK and HSE06, and η here in r²SCAN", "rows": ["Zn 65 (3 O and 1 H, was 4 O) 1.99 26.7 37.7 38.3 37.9 0.36", "In 14 (4 O and 1 H, was 6 O) 2.07 233 198 197 206 0.58", "O 121 (In2Ga) 2.26 4.60 -3.98 -3.78 -4.11 0.92", "O 90 (Ga2Zn, was Ga2Zn2) 2.45 -3.05 4.90 4.64 5.05 0.48", "O 91 (InGa2, was In2Ga2) 2.60 -3.05 -4.37 -4.19 -4.50 0.74", "O 74 (In3Ga) 2.65 -2.04 1.76 1.71 1.82 0.89", "Ga 47 (4 O, was 5 O) 2.66 -16.5 -28.7 -28.8 -30.0 0.53", "In 4 (5 O, was 6 O) 2.66 -168 -204 -201 -217 0.59", "In 32 (6 O) 2.68 203 -197 -196 -207 0.62", "O 101 (In2Ga, was In3Ga) 2.68 2.65 4.56 4.22 4.77 0.55", "O 158 (In4) 2.70 1.29 -1.44 -1.33 -1.51 0.64", "In 34 (5 O) 2.79 185 -109 -108 -114 0.72", "O 155 (In3) 2.80 -3.00 -3.35 -3.10 -3.54 0.74", "O 105 (In4) 2.95 2.85 3.04 2.95 3.13 0.84", "O 122 (In2GaZn) 3.00 1.65 -2.60 -2.46 -2.65 0.91", "O 106 (In2GaZn) 3.03 -1.60 -2.13 -2.05 -2.13 0.90", "In 18 (6 O) 3.21 132 96 96 101 0.46", "O 118 (In3, was In4) 3.22 2.05 2.26 2.05 2.46 0.84", "O 110 (In3Ga) 3.28 -4.43 -3.60 -3.48 -3.68 0.83", "In 28 (6 O) 3.44 360 197 195 206 0.46", "O 127 (In3Ga, was In3GaZn) 3.53 1.57 2.19 2.07 2.27 0.37", "O 164 (In3) 3.59 5.38 5.54 5.18 5.80 0.42", "In 1 (5 O, was 6 O) 3.70 -216 243 240 256 0.87", "O 85 (InGaZn) 3.71 5.00 4.98 4.62 5.22 0.83", "In 7 (5 O) 3.91 -221 -209 -207 -221 0.38"]}, "run_times": ["r²SCAN ground state, with core levels and field gradients, in VASP, 2 runs (171 to 172 atoms): 438 to 1,074 s each on 16 vCPUs (AMD EPYC, Intel Xeon).", "LAK ground state, with core levels and field gradients, in VASP (172 atoms): 921 s on 16 vCPUs (AMD EPYC).", "HSE06 ground state, with core levels and field gradients, in VASP (172 atoms): 3,734 s on 16 vCPUs (AMD EPYC)."]}